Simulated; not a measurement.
{"formula": "Dy2O3", "space_group": "Ia-3", "property": "point defect", "of": {"defect": "Cr on Dy's site", "site": ["Dy", "8a", 0, 0, 0]}, "method": {"name": "r²SCAN supercell at one k-point, searched from several starting structures in PBEsol, corrected for its size, and set against HSE06's band edges, with the energies of the states that are stable or nearly so from a larger supercell of 160 atoms", "program": "VASP 6.6.1, with our DFT code for the band edges and the permittivity, and pydefect 0.10.1 for the correction", "known_error": "Twenty-nine levels of Ti to Cu, nearly all in tetrahedral semiconductors, were 0.2 eV from measured ones on average, but both in gaps of over 3.5 eV were 0.8 too high; formation energies were 0.5 eV off for Schottky and Frenkel pairs, nearly all in halides, and a like calculation of neutral oxygen vacancies was 0.8 eV off; those tests had no larger supercell."}, "notes": ["Aligned by the mean electrostatic potential, HSE06's valence-band top lies 0.71 eV below r²SCAN's, and its conduction-band bottom 0.25 eV above r²SCAN's, whose gap is 4.52 eV with the supercell's settings. The 4f electrons of Dy are held in the core, so any band edge, level or trapping that they would bring is left out. Unless it is said below, a deep level stays put while those edges move, so its depth changes by that edge's shift.", "The remaining notes are on the crystal's structure and ground state.", "Dy is calculated as trivalent, with its 4f electrons held in the core, so their moment and levels are left out. Its PAW file is pslibrary's, regenerated with an added f projector that was set by agreement with VASP.", "The gap in r²SCAN is usually too narrow, but the 4f levels that are left out, above all Pr's and Tb's, can really lie inside a wide gap, and make the real one narrower still."], "caution": "The crystal's structure or ground state is in some doubt; see the notes after the results.", "values": {"host_band_gap_eV": 5.48, "stable_charges": [3, 2, 1, 0, -1, -2], "transition_levels": [{"charges": "+3/+2", "above_valence_band_eV": 0.53, "below_conduction_band_eV": 4.96}, {"charges": "+2/+1", "above_valence_band_eV": 1.03, "below_conduction_band_eV": 4.45}, {"charges": "+1/0", "above_valence_band_eV": 1.77, "below_conduction_band_eV": 3.72}, {"charges": "0/-1", "above_valence_band_eV": 4.63, "below_conduction_band_eV": 0.86}, {"charges": "-1/-2", "above_valence_band_eV": 5.45, "below_conduction_band_eV": 0.04}], "formation_energy_with_fermi_level_at_valence_band_top_eV": {"+3": -1.97, "+2": -1.45, "+1": -0.41, "0": 1.35, "-1": 5.98, "-2": 11.43, "-3": 17.43}, "formation_energy_with_fermi_level_in_mid_gap_eV": 1.35, "growth_for_these_energies": {"favours_the_defect": "most", "chemical_potentials_from_elements_at_0_K_eV": {"Cr": -4.78, "Dy": -8.13}, "in_equilibrium_with": ["solid DyCrO₃ from the Materials Project"]}, "unpaired_electrons_outside_4f_shells": {"+3": 0, "+2": 1, "+1": 2, "0": 3, "-1": 4, "-2": 5}, "capture_of_a_carrier": {"charge_before": 1, "captures": "electron", "zero_phonon_line_eV": 3.72, "relaxation_energy_eV": 0.97, "mean_phonon_energy_meV": 66, "huang_rhys_factor": 14.7, "classical_barrier_to_nonradiative_capture_eV": 1.95, "emission_peak_if_radiative_eV": 2.75, "emission_width_at_300_K_eV": 0.64}}, "structure": {"cell": {"a": 10.598}, "sites": [["Dy", "8a", 0, 0, 0], ["Dy", "24d", 0.2825, 0, 0.25], ["O", "48e", 0.0986, 0.141, 0.6295]], "relaxed_in": "r²SCAN", "starting_structure": "a calculated one from the Materials Project"}, "ground_state": {"method": "r²SCAN", "program": "our DFT code", "energy_above_hull_meV_per_atom": 0, "magnetic_order_without_4f_moments": "none"}, "notes_on_the_results": {"notes": ["Charges from +3 to −3 were calculated, in a supercell of 80 atoms whose images lie 10.6 Å apart. There, at one mean-value k-point, away from Γ, VASP relaxed 98 defect structures with PBEsol, and then, with r²SCAN, the best at each charge that the defect held. A relaxation stops, often at its first step in the second functional, once it is predicted to gain under 4 meV more in the first or 8 meV in the second, and that gain is counted. One that runs out of steps may have up to 50 meV left. The size correction (after Kumagai and Oba) uses a static permittivity of 12.8. Each of two sites of Dy had its own search through the charges. The numbers here are for the site Dy1, on which the defect costs least in r²SCAN, to within 0.05 eV, at a charge of 0.", "With r²SCAN, VASP also relaxed the states that are stable or nearly so in a larger supercell, of 160 atoms whose images lie 15.0 Å apart, and corrected them likewise. That changed their energies by 0.00 eV at +3, −0.03 eV at +2, −0.02 eV at +1, +0.01 eV at 0, 0.00 eV at −1 and −0.01 eV at −2. The results include those changes, while the structures, the relaxation that follows a capture and any other state's energy are the first cell's. Counting from the valence-band top, the first cell alone gave (+3/+2) at 0.56 eV; (+2/+1) at 1.02 eV; (+1/0) at 1.74 eV; (0/−1) at 4.63 eV; (−1/−2) at 5.47 eV.", "At a charge of +3, it has 6 O at 1.86 to 1.92 Å, where Dy had 6 O at 2.28 Å. At a charge of +2, with one unpaired electron and 80% of the atoms' spin on one Cr, it has 6 O at 1.84 to 2.09 Å, where Dy had 6 O at 2.28 Å. At a charge of +1, with two unpaired electrons and 91% of the atoms' spin on one Cr, it has 6 O at 1.95 to 2.09 Å, where Dy had 6 O at 2.28 Å. At a charge of 0, with three unpaired electrons and 99% of the atoms' spin on one Cr, it has 6 O at 2.10 Å, where Dy had 6 O at 2.28 Å. At a charge of −1, with four unpaired electrons and 97% of the atoms' spin on one Cr, it has 6 O at 2.13 to 2.37 Å, where Dy had 6 O at 2.28 Å.", "At a charge of +1 the defect can capture an electron from the conduction-band bottom, which frees 3.72 eV. The atoms then move, by 1.6 amu^½ Å in mass-weighted distance, and give 0.97 eV to phonons, so the emission peaks at 2.75 eV. Of that relaxation, 0.33 eV is the correction for the cell's size, mostly for the ions' polarisation beyond it. The motion and its forces are only those within the cell. By the forces that set off that motion, the phonons' mean energy is 66 meV, and so the Huang–Rhys factor is 15. That makes the band 0.60 eV wide at half its height in the cold, and 0.64 eV at 300 K. The two states' parabolas cross 2.0 eV up, which is the classical barrier to capture without light. Any error in HSE06's gap passes into these energies. Stiff modes rule the phonons' mean energy, so the Huang–Rhys factor is a lower bound. This isn't the light of a transition within Cr's own d or f shells, which wasn't calculated. In our tests in GaN, this method's emission peaks were 0.15 to 0.9 eV too low.", "At a charge of +1, −1 and −2 at least one starting structure didn't settle, or rearranged the whole cell, and is left out. Where Cr has a partly filled d or f shell, its levels are less sure, since r²SCAN misplaces such a shell. That near the conduction-band bottom, and at so high a charge, (−1/−2) may not lie in the gap at all, given the error of the correction for the cell's size.", "The levels on the other site are only for information, and are from r²SCAN's energies in the first supercell, counted from HSE06's valence-band top. On Dy2 it costs 0.44 eV more in mid-gap, and has (+3/+2) at 0.84 eV; (+2/+1) at 1.46 eV; (+1/0) at 2.20 eV; (0/−1) at 4.10 eV; (−1/−2) at 5.40 eV.", "O₂ is taken as no richer than at 1000 K and 1 bar, and all else is at 0 K. With the Fermi level less than 0.72 eV above the valence-band top its energy is below zero, so it would form until it had pushed the Fermi level back.", "At a charge of −3, where it isn't stable, the last carriers may be the band's own, which only so small a cell holds near the defect. The level (+3/+2) lies inside r²SCAN's own valence band, and would leave the gap if it moved with that edge to HSE06's. The level (−1/−2) lies inside r²SCAN's own conduction band, and would leave the gap if it moved with that edge to HSE06's. By this method, the last hole at a charge of +3 is bound hardly more deeply, if at all, than one that traps itself in the perfect crystal, which gains 0.48 eV with its self-interaction avoided. So it may belong or pass to the host, and that charge may not be stable. Its structure at a charge of −2 isn't described here, and may differ by bonds that are broken or made. Places off the site weren't searched at a charge of +3, and so small an ion may lie lower at one. Only the nearest neighbours are listed, so longer bonds may be left out. An element's sites are numbered in the order in which the structure lists them. HSE06 often makes so wide a gap too narrow, by a few tenths of an eV or, in the widest, by over 2 eV, so levels may lie further from one edge or both than is given, and one just inside the true gap may be missed. The edges' error also passes into the formation energies of charged states, and of those with a shallow or localised carrier.", "The remaining notes are on the crystal's structure and ground state.", "Only estimates put some other structures of this formula higher, so one may still be lower. They rest partly on a stored DFT result in VASP's r²SCAN+rVV10, shifted by a fit to the scale of our DFT code's r²SCAN, and partly on a structure that a learned potential relaxed, and DFT didn't."]}, "run_times": {"this_property": ["Our DFT code, r²SCAN single point (40 atoms, 3×3×3 k-mesh): 10 s on 4 vCPUs (AMD EPYC).", "Our DFT code, HSE06 single point with band energies (40 atoms, 2×2×2 k-mesh, bands at 2 k-points): 2.6 min on 16 vCPUs (AMD EPYC).", "Our DFT code, r²SCAN single point with band energies (40 atoms, 32 k-points, bands at 4 k-points): 18 s on 4 vCPUs (AMD EPYC).", "Our DFT code, r²SCAN DFPT Γ-point phonons, permittivity and Born charges with their ground state (40 atoms, 3×3×3 k-mesh): 9.3 min on 16 vCPUs (AMD EPYC).", "pydefect, finite-size charge corrections, 86 runs: 1 to 4 s each on 4 vCPUs, summing to 3.4 min.", "Its runs, timed or not, include those on the perfect crystal, and any on an element, but not those behind its hull of competing phases."]}}